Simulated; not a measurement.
{"formula": "Ag(NO3)2", "space_group": "C2/c", "property": "surface energy and band edges", "of": {"face": "(1 1 0)", "termination": "O, with O at 0.19 Å and AgN at 0.47 Å beneath it as cut"}, "method": {"name": "r²SCAN+rVV10 on a slab", "program": "dft"}, "notes": ["The cut parts a slightly buckled plane of atoms, and a face that ends in the whole plane can have very different values.", "The cut breaks 9.3 Ag–O (2.16 to 2.61 Å) bonds per nm², for the two new faces together.", "The slab is bare and stoichiometric. A learned potential (PET-OMat) chose its cut and starting positions, from which r²SCAN+rVV10 relaxed it.", "The remaining notes are on the crystal's structure and ground state.", "A non-collinear magnetic order, of which none was calculated, may be lower.", "Without a U, the gap in r²SCAN+rVV10 of a compound with moments on an open d shell can be several times too narrow.", "r²SCAN+rVV10 can choose the wrong magnetic order, or give one to a crystal that really has none."], "caution": "Some of these results are doubtful; see the notes after them.", "structure": {"cell": {"a": 8.279, "b": 9.443, "c": 7.256, "beta": 120.66}, "sites": [["Ag", "4e", 0, 0.0916, 0.25], ["N", "8f", 0.2396, 0.3442, 0.2069], ["O", "8f", 0.1246, 0.0755, 0.6604], ["O", "8f", 0.1449, 0.3715, 0.0185], ["O", "8f", 0.2212, 0.237, 0.2975]], "relaxed_in": "r²SCAN+rVV10", "starting_structure": "a calculated one from the Alexandria database", "slab": {"atoms": 108, "thickness_A": 17.1, "surface_cell": {"a": 7.26, "b": 12.56, "gamma": 70.4}}}, "values": {"surface_energy_J_per_m2": null, "ionisation_energy_eV": null, "electron_affinity_eV": null}, "ground_state": {"method": "r²SCAN+rVV10", "program": "dft", "energy_above_hull_meV_per_atom": 52, "magnetic_order": "antiferromagnetic"}, "notes_on_the_results": {"notes": ["More than 3.5 Å below the face, neighbouring atoms move 1.5 Å against each other as the slab relaxes, so it may no longer be a piece of this crystal. The relaxed slab lies lower in energy than the crystal. So its figures are unreliable, and none is given as a value.", "The remaining notes are on the crystal's structure and ground state.", "The crystal's strongest bonds, judged by their lengths, formed layers before its relaxation, and now form a three-dimensional network.", "The crystal lies 52 meV per atom above another structure of this formula, one built by analogy with a form of PdN₂O₆, in space group P2_1/c."], "on_the_method": {"known_error": "None applies, since it gives no value."}}, "run_times": {"this_property": ["The learned potential PET-OMat, first guess at the structure, which DFT may not use (36 atoms): 10 s on 4 vCPUs (Intel Xeon).", "The learned potential PET-OMat, screening and relaxations of candidate slabs, 6 runs: from 7 s (at most 96 atoms) to 13 min (at most 200 atoms, 8 faces) on 16 vCPUs (Intel Xeon), summing to 27 min.", "r²SCAN+rVV10 relaxation in a fixed cell, 7 runs (spin-polarised, cell with vacuum): from 5.8 min (72 atoms, 9 k-points, 21 steps) to 27 min (108 atoms, 8 k-points, 34 steps) on 16 vCPUs, summing to 2.1 h.", "r²SCAN+rVV10 relaxation in a fixed cell (216 atoms, 15 k-points, spin-polarised, cell with vacuum, 7 steps): 21 min on 32 vCPUs (Intel Xeon).", "r²SCAN+rVV10 single point, 10 runs (spin-polarised): from 25 s (36 atoms, 72 k-points) to 12 min (216 atoms, 8 k-points, cell with vacuum) on 16 vCPUs, summing to 46 min.", "r²SCAN+rVV10 single point (216 atoms, 28 k-points, spin-polarised, cell with vacuum): 21 min on 32 vCPUs (Intel Xeon).", "r²SCAN+rVV10 single point with band energies, 3 runs (spin-polarised): from 13 s (36 atoms, 20 k-points, bands at 1 k-point) to 18 min (216 atoms, 8 k-points, bands at 17 k-points, cell with vacuum) on 16 vCPUs (Intel Xeon), summing to 18 min.", "HSE06 single point with band energies (36 atoms, 20 k-points, bands at 1 k-point, spin-polarised): 79 s on 16 vCPUs (Intel Xeon).", "Together these used 81 vCPU-hours.", "These runs were for 5 cuts of its faces together."]}}